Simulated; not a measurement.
{"formula": "BiSbTe3", "space_group": "P2/m", "property": "a dopant's or impurity's charge states, levels and formation energy", "of": {"defect": "B on Sb's site"}, "series": ["Guests on Sb's site in BiSbTe3 (P2/m)", "B on Sb's site in different crystals"], "results": {"r²SCAN+rVV10": {"method": {"name": "r²SCAN+rVV10 supercell at one k-point, searched from several starting structures in PBEsol, corrected for its size, and set against HSE06's band edges, with the energies of the states that are stable or nearly so from a larger supercell of 100 atoms at four k-points", "program": "VASP 6.6.1 for the supercells and the alignment of the band edges, and our DFT code for the host's permittivities, gap in HSE06 and competing phases, with our own scripts for the search, the relaxations and the size correction", "known_error": "As it's run here, against 16 measured levels of s and p elements on a site (12 in Si or Ge), this method was 0.09 eV off on average, or 7% of the gap (34% at worst), where guessing mid-gap is 31% off. That passed our mark. It gave no value for 2 more. For impurities of all sorts it missed our pass mark in Ge, since it lacked over a fifth of the levels and it often mistook the change from one guest to another: 29 levels were 24% of the gap off on average, and mostly too high. The tests of the method as it's run here weren't blind: the calculation, and our rules for which values count, were refined after results on those cases had been seen, though nothing was fitted to them. Formation energies were checked only for 8 interstitial 3d metals in Si, and were 0.43 eV (16%) from measured ones on average, and mostly too low.", "formation_energies": "They are VASP's, all shifted by under 0.01 eV, which is our DFT code's difference from it on single points at a charge of 0, each with its own elements. That is because VASP's PAW files here are lighter."}, "values": {"host_band_gap_in_HSE06_eV": 0.6, "stable_charges": [0], "further_charges_may_be_stable": true, "transition_levels": [], "formation_energy_with_fermi_level_at_valence_band_top_eV": {"0": 1.65, "-2": 3.06}, "formation_energy_with_fermi_level_in_mid_gap_eV": 1.65, "growth_for_these_energies": {"favours_the_defect": "most", "chemical_potentials_from_elements_at_0_K_eV": {"B": 0.0, "Sb": -0.33}, "in_equilibrium_with": ["elemental B", "elemental Te", "solid Sb₂Te₃ from the Materials Project"]}}, "bader_charges": {"method": "Bader's partition of r²SCAN+rVV10's density in our DFT code, on VASP's structures and spins, in units of e. They are usually much smaller than formal charges.", "by_the_cell's_charge": {"0": {"guest": 0.0, "atom_that_it_replaces": 0.6, "nearest_neighbours": [{"element": "Te", "count": 3, "mean_charge": -0.23, "in_the_perfect_crystal": -0.38}]}}}, "second_code": {"method": "Our DFT code repeated the stable states in r²SCAN+rVV10 as single points on VASP's structures and spins, with its own PAW files and its own energies of the elements. It then searched each for a lower electronic state, with the spin free and the atoms held. The structures, the band edges, any change in a larger supercell and any hydrogen-like estimate are taken from the first calculation, so those aren't checked.", "formation_energy_from_the_elements_in_mid_gap": {"VASP_eV": 1.98, "dft_eV": 1.98, "difference_as_percent": -0.1}, "search_by_charge": {"0": "It found no state more than 0.05 eV lower."}}}, "HSE06": {"method": {"name": "HSE06 supercell at one k-point, with the atoms relaxed from where r²SCAN+rVV10 left them after a search in PBEsol, and corrected for its size, with r²SCAN+rVV10's changes of energy in a larger supercell of 100 atoms at four k-points", "program": "Our DFT code, after the semilocal runs in VASP 6.6.1, with our own scripts for the search, the relaxations and the size correction", "known_error": "As it's run here, against 18 measured levels of s and p elements on a site (13 in Si or Ge), this method was 0.08 eV off on average, or 9% of the gap (36% at worst), and mostly too high, where guessing mid-gap is 32% off. That passed our mark. For impurities of all sorts it missed our pass mark in Ge, since it lacked over a fifth of the levels and it often mistook the change from one guest to another: 30 levels were 24% of the gap off on average, and mostly too high. The tests of the method as it's run here weren't blind: the calculation, and our rules for which values count, were refined after results on those cases had been seen, though nothing was fitted to them."}, "values": {"host_band_gap_eV": 0.63, "stable_charges": [0], "further_charges_may_be_stable": true, "transition_levels": []}}, "DD-RSH-CAM": {"method": {"name": "DD-RSH-CAM supercell at one k-point, with the atoms relaxed from where r²SCAN+rVV10 left them after a search in PBEsol, and corrected for its size, with r²SCAN+rVV10's changes of energy in a larger supercell of 100 atoms at four k-points", "program": "Our DFT code, after the semilocal runs in VASP 6.6.1, with our own scripts for the search, the relaxations and the size correction", "known_error": "As it's run here, against 16 measured levels of s and p elements on a site (13 in Si or Ge), this method was 0.10 eV off on average, or 10% of the gap (42% at worst), and mostly too high, where guessing mid-gap is 31% off. That passed our mark. It gave no value for 2 more. For impurities of all sorts it missed our pass mark in Ge, since it lacked over a fifth of the levels and it often mistook the change from one guest to another: 30 levels were 23% of the gap off on average, and mostly too high. The tests of the method as it's run here weren't blind: the calculation, and our rules for which values count, were refined after results on those cases had been seen, though nothing was fitted to them."}, "values": {"host_band_gap_eV": 0.47, "stable_charges": [0], "further_charges_may_be_stable": true, "transition_levels": []}}}, "agreement": "The functionals r²SCAN+rVV10, HSE06 and DD-RSH-CAM agree that this defect stays neutral, with no donor or acceptor level. Further charges may be stable in each. These results aren't independent: the hybrids start from r²SCAN+rVV10's structures and spins, or from each other's, and try no other charge, and r²SCAN+rVV10 takes HSE06's band edges.", "formation_energy_from_the_elements_in_mid_gap": {"about": "The guest comes from its element at 0 K, and any atom that it replaces returns to its own, so no compound limits their chemical potentials. The Fermi level is in the middle of HSE06's gap, and each method has its own lowest charge there. The elements have r²SCAN's structures and magnetic orders in each method, but for weak moments and moves worth under 0.05 eV, and any change that r²SCAN found in a larger supercell is added in each. Unless it's noted otherwise, the r²SCAN and rev-vdW-DF2 values are VASP's, shifted by our DFT code's difference from it on single points in r²SCAN. The HSE06 value comes from the same code and supercells as its levels, with no dispersion forces. The rev-vdW-DF2 value comes from single points in VASP on r²SCAN's structures and spins, at each charge within 0.5 eV of the lowest in r²SCAN. HSE06's and rev-vdW-DF2's formation energies haven't been checked against measurements.", "r²SCAN+rVV10": {"program": "VASP, shifted towards our DFT code", "charge": 0, "energy_eV": 1.98}, "HSE06": {"program": "our DFT code", "charge": 0, "energy_eV": 1.9, "by_charge_with_fermi_level_at_valence_band_top_eV": {"0": 1.9}}, "rev-vdW-DF2": {"program": "VASP, shifted towards our DFT code", "charge": 0, "energy_eV": 2.1}, "agreement": {"on_the_sign": "they agree", "spread_eV": 0.2, "spread_as_percent_of_the_mean_size": 10}}, "explaining_quantities": {"about": "These are for the first supercell, and the charges that came out stable, except those whose energy is only an estimate. Each functional relaxes from the last one's structure, and stops once it's predicted to gain under 8 meV more (16 in r²SCAN, after its first step), so distances may be a few hundredths of an Å off its own minimum, or still the last one's. One k-point can split bonds that should be equal, by as much as 6% for a soft centre in a narrow gap, and so a splitting of that size doesn't show a real distortion. A guest's move off its site may be false too. Orbitals are Kohn–Sham ones at the supercell's one k-point, which misses the band edges, and count from that functional's own valence-band top with no correction for the cell's charge, so they aren't transition levels. The nearest atoms needn't all be bonded.", "host_band_edges_on_r²SCAN+rVV10's_structure_with_the_mean_potentials_aligned": {"r²SCAN+rVV10": {"valence_band_top_eV": 0.0, "conduction_band_bottom_eV": 0.44}, "HSE06": {"valence_band_top_eV": -0.16, "conduction_band_bottom_eV": 0.44}}, "host_static_permittivity_in_r²SCAN_principal_values": [27.1, 157.0, 159.9], "r²SCAN+rVV10": {"moments_and_shares": "within VASP's atomic spheres", "nearest_atoms_of_the_replaced_atom_Å": {"Te": [2.98, 3.01, 3.02, 3.19, 3.2, 3.22]}, "by_charge": {"0": {"nearest_atoms_Å": {"Te": [2.18, 2.18, 2.2, 4.14, 4.16, 4.2]}, "guest_off_its_site_Å": 1.28, "largest_move_of_a_host_atom_Å": 0.37, "the_cell's_moment_μB": 0, "highest_filled_orbital": {"eV": -0.34, "percent_on_the_guest": 1}, "lowest_empty_orbital": {"eV": 0.59, "percent_on_the_guest": 5}}}}, "HSE06": {"moments_and_shares": "Hirshfeld's and Voronoi's, in our DFT code", "nearest_atoms_of_the_replaced_atom_Å": {"Te": [2.96, 2.99, 3.0, 3.18, 3.2, 3.21]}, "by_charge": {"0": {"nearest_atoms_Å": {"Te": [2.17, 2.17, 2.19, 4.16, 4.2, 4.22]}, "guest_off_its_site_Å": 1.28, "largest_move_of_a_host_atom_Å": 0.37, "the_cell's_moment_μB": 0, "highest_filled_orbital": {"eV": -0.33, "percent_on_the_guest": 2}, "lowest_empty_orbital": {"eV": 0.9, "percent_on_the_guest": 4}}}}, "DD-RSH-CAM": {"moments_and_shares": "Hirshfeld's and Voronoi's, in our DFT code", "nearest_atoms_of_the_replaced_atom_Å": {"Te": [2.97, 3.0, 3.01, 3.19, 3.2, 3.21]}, "by_charge": {"0": {"nearest_atoms_Å": {"Te": [2.18, 2.18, 2.19, 4.16, 4.2, 4.21]}, "guest_off_its_site_Å": 1.28, "largest_move_of_a_host_atom_Å": 0.38, "the_cell's_moment_μB": 0, "highest_filled_orbital": {"eV": -0.36, "percent_on_the_guest": 2}, "lowest_empty_orbital": {"eV": 0.7, "percent_on_the_guest": 4}}}}}, "structure": {"host": {"relaxed_in": "r²SCAN+rVV10", "relaxed_by": "our DFT code", "cell": {"a": 7.526, "b": 4.339, "c": 10.692, "beta": 103.61}, "sites": [["Bi", "2m", 0.3967, 0, 0.1951], ["Sb", "2n", 0.1013, 0.5, 0.8084], ["Te", "1a", 0, 0, 0], ["Te", "1e", 0.5, 0.5, 0], ["Te", "2m", 0.2064, 0, 0.646], ["Te", "2n", 0.2771, 0.5, 0.3604]], "starting_structure": "an ordered model of a disordered alloy, made by putting other elements into a structure from the Materials Project or the Crystallography Open Database and relaxing it with the learned potential PET-OMat"}, "defect_in_r²SCAN+rVV10": {"supercell_vectors_Å": [[-7.526, 8.678, 0.004], [5.016, 4.339, 10.388], [2.51, 8.678, -10.393]], "the_16_nearest_atoms_from_the_guest_by_charge_Å": {"0": [["Te", 1.05, 1.89, -0.28], ["Te", 1.06, -1.88, -0.35], ["Te", -2.17, 0.02, -0.35], ["Te", -1.2, -2.15, 3.33], ["Te", -1.21, 2.19, 3.32], ["Te", 2.49, 0.04, -3.39], ["Te", -1.16, 2.15, -3.43], ["Te", -1.13, -2.15, -3.44], ["Te", 2.55, 0.03, 3.36], ["Bi", -3.63, -2.2, 1.33], ["Bi", 3.79, -2.05, 1.27], ["Sb", -0.07, -4.34, 1.32], ["Bi", -3.71, 2.26, 1.31], ["Sb", -0.09, 4.35, 1.34], ["Bi", 3.83, 2.12, 1.28], ["Te", -2.45, -4.34, -0.48]]}}}, "notes": {"on all the methods": ["Charges from 0 to −2 were calculated, in a supercell of 50 atoms whose images lie 11.5 Å apart. There, at one mean-value k-point, away from Γ, VASP relaxed 46 defect structures with PBEsol, and then, with r²SCAN+rVV10, the best at each charge that the defect held. A relaxation stops, often at its first step in the second functional, once it is predicted to gain under 4 meV more in the first or 8 meV in the second (16 after its first step), and that gain is counted. One that runs out of steps may have up to 50 meV left. The size correction (after Kumagai and Oba) uses a static permittivity of 27 to 160 by axis. Across a direct gap of only 0.47 eV that permittivity may be too large, and so the correction too small. It may also be unconverged. Of the structures in PBEsol, 24 began from random distortions, at charges of 0 and −2, and seven of these came to no usable end. Where PBEsol left other forms near the best there, the lowest few were relaxed in r²SCAN+rVV10 too. Last, two in PBEsol began from the best structure of a nearby charge. That stage found no clearly lower state that is counted.", "No run was made at a positive charge, since the search stops where PBEsol shows no level of the defect's own for more holes, so such a state isn't ruled out. No sure result came of the search for a distortion that traps a hole at a charge of −2, so a lower state at a charge of −1 may have been missed.", "Only the nearest neighbours are listed, so longer bonds may be left out.", "Every value leaves out spin–orbit coupling, which in r²SCAN+rVV10 narrows the host's gap by 0.35 eV (78%).", "The host was relaxed with its symmetry kept. On a coarser k-mesh that both codes took, VASP's gap with the supercell's PAW files differs from our DFT code's in HSE06 by −0.069 eV (−11.4%), and in DD-RSH-CAM by −0.055 eV (−11.9%). The conduction-band bottom is set by our DFT code's gap, so depths below it from VASP's cells would change by as much against VASP's own.", "DD-RSH-CAM's share of exact exchange comes from the electronic permittivity in r²SCAN, and wasn't made self-consistent. Fitted to the screening in the random-phase approximation on r²SCAN's bands, its inverse range is 1.17 Å⁻¹.", "Spin–orbit coupling closes the host's gap in r²SCAN, or nearly does, and may invert its bands, so that gap's change may understate how far the edges move.", "The search can still miss a lower structure. In 91 settled defects of a random sample, twelve further random starting structures at each charge that they held lowered the least energy at some Fermi level by over 0.1 eV in 11, in r²SCAN's first supercell. The median of those falls was 0.4 eV (17% of the gap), and the largest 1.9 eV. Counting unstable charges too, 27 of 424 states fell by over 0.1 eV. This record's values include no such further random structures.", "To scale any error here, 0.1 eV is 17% of this crystal's gap in HSE06. The tests and other runs of ours that the methods' notes cite mostly used earlier builds of the programs."], "on r²SCAN+rVV10": ["Aligned by the mean electrostatic potential, HSE06's valence-band top lies 0.16 eV below r²SCAN+rVV10's, and its conduction-band bottom 0.01 eV above r²SCAN+rVV10's, whose gap is 0.44 eV with the supercell's settings. Unless it is said below, a deep level stays put while those edges move, so its depth changes by that edge's shift.", "With r²SCAN+rVV10, VASP also relaxed the states that are stable or nearly so in a larger supercell, of 100 atoms whose images lie 15.1 Å apart, and corrected them likewise. That changed their energies by +0.11 eV at 0 and +0.13 eV at −2. In that cell they and the perfect crystal were last relaxed with four k-points in place of one, which by itself changed their energies by up to 0.03 eV. The results include those changes, while the structures are the first cell's. Any other charge takes the change of the nearest one that was repeated. Counting from the valence-band top, the first cell alone gave no level in the gap. A still larger cell might move the formation energy by up to as much again, either way.", "The defect is neutral at every Fermi level, with no level in the gap. No negative state was found to be stable in the gap (though the crossing (0/−2) lies only 0.10 eV inside the conduction band).", "At a charge of 0, it has 3 Te at 2.19 Å, where Sb had 6 Te at 2.99 to 3.21 Å (of which 3 Te are now 4.14 to 4.22 Å away), and lies 1.3 Å off the site.", "At a charge of −2 it or the atoms near it can rearrange, but the best such structure that was found misses being stable by 0.19 eV where it comes nearest: it has 4 Te at 2.31 to 2.34 Å, where Sb had 6 Te at 2.99 to 3.21 Å (of which 2 Te are now 4.05 Å away), and lies 0.9 Å off the site, and one Te atom has moved 1.2 Å towards the defect's site.", "These energies put the crystal 2 meV per atom above its competing phases of other formulas, which is within the functional's error, so it is taken as level with them, which narrows the chemical potentials' range or fixes them.", "The chemical potentials rest on energies at 0 K in r²SCAN+rVV10, by our DFT code, of the elements, the host and any competing phases, each relaxed within its symmetry and searched for lower magnetic states in small cells. Those phases were picked from lists of known and predicted crystals by earlier calculations and learned potentials' estimates, so one may have been missed. Unmeasured cells that seem to be only the host with a little of the guest weren't counted."], "on HSE06": ["Our DFT code then relaxed the perfect cell and two of the defect's structures in HSE06, on the same lattice but without dispersion forces. The perfect cell's atoms moved by up to 0.05 Å, which gained 0.05 eV, and the defect's structures were given the same moves beforehand. The valence-band top and the gap of 0.63 eV are HSE06's by our DFT code for the crystal's own cell, whose atoms were relaxed likewise, but on a k-mesh and with its symmetry kept. That widened the gap by 0.03 eV.", "At each structure's end our DFT code searched for a lower electronic state, with the net spin free. The atoms were held in that search, so it can miss a state that is lower only once they have moved. For the states that count it found none more than 0.03 eV lower.", "With r²SCAN+rVV10, VASP also relaxed the states that are stable or nearly so in a larger supercell, of 100 atoms whose images lie 15.1 Å apart, and corrected them likewise. That changed their energies by +0.11 eV at 0 and +0.13 eV at −2. In that cell they and the perfect crystal were last relaxed with four k-points in place of one, which by itself changed their energies by up to 0.03 eV. HSE06 wasn't run in that cell, and its energies at those charges are given the same changes. Any other charge takes the change of the nearest one that was repeated.", "The defect is neutral at every Fermi level, with no level found in the gap. No positive state was found to be stable in the gap. No negative state was found to be stable in the gap (though the crossing (0/−2) lies only 0.03 eV inside the conduction band).", "Counting from the valence-band top, the study from r²SCAN+rVV10's energies, in HSE06's gap of 0.60 eV on r²SCAN's structure, has no level in the gap.", "At a charge of 0, it has 3 Te at 2.18 Å, where Sb had 6 Te at 2.96 to 3.20 Å (of which 3 Te are now 4.16 to 4.23 Å away), and lies 1.3 Å off the site.", "At a charge of −2 it can rearrange, but the best such structure that was found misses being stable by 0.07 eV where it comes nearest: it has 4 Te at 2.28 to 2.32 Å, where Sb had 6 Te at 2.96 to 3.20 Å (of which 2 Te are now 4.04 Å away), and lies 0.9 Å off the site, and one Te atom has moved 1.2 Å towards the defect's site.", "The defect's own relaxation in HSE06 gained 0.04 eV at 0 and 0.06 eV at −2."], "on DD-RSH-CAM": ["Our DFT code then relaxed the perfect cell and two of the defect's structures in DD-RSH-CAM, on the same lattice but without dispersion forces. The perfect cell's atoms moved by up to 0.02 Å, which gained 0.00 eV, and the defect's structures were given the same moves beforehand. The valence-band top and the gap of 0.47 eV are DD-RSH-CAM's by our DFT code for the crystal's own cell, whose atoms were relaxed likewise, but on a k-mesh and with its symmetry kept. That widened the gap by 0.01 eV. DD-RSH-CAM's share of exact exchange falls from 100% at short range to 3% at long range, which is the inverse of the crystal's electronic permittivity, and is half way between at 0.4 Å.", "At each structure's end our DFT code searched for a lower electronic state, with the net spin free. The atoms were held in that search, so it can miss a state that is lower only once they have moved. For the states that count it found none more than 0.03 eV lower.", "With r²SCAN+rVV10, VASP also relaxed the states that are stable or nearly so in a larger supercell, of 100 atoms whose images lie 15.1 Å apart, and corrected them likewise. That changed their energies by +0.11 eV at 0 and +0.13 eV at −2. In that cell they and the perfect crystal were last relaxed with four k-points in place of one, which by itself changed their energies by up to 0.03 eV. DD-RSH-CAM wasn't run in that cell, and its energies at those charges are given the same changes. Any other charge takes the change of the nearest one that was repeated.", "The defect is neutral at every Fermi level, with no level found in the gap. No positive state was found to be stable in the gap. No negative state was found to be stable in the gap (though the crossing (0/−2) lies only 0.11 eV inside the conduction band).", "Counting from the valence-band top, the study from r²SCAN+rVV10's energies, in HSE06's gap of 0.6 eV, has no level in the gap.", "At a charge of 0, it has 3 Te at 2.18 Å, where Sb had 6 Te at 2.98 to 3.21 Å (of which 3 Te are now 4.16 to 4.24 Å away), and lies 1.3 Å off the site.", "At a charge of −2 it can rearrange, but the best such structure that was found misses being stable by 0.21 eV where it comes nearest: it has 4 Te at 2.30 to 2.33 Å, where Sb had 6 Te at 2.98 to 3.21 Å (of which 2 Te are now 4.04 Å away), and lies 0.9 Å off the site, and one Te atom has moved 1.2 Å towards the defect's site.", "The defect's own relaxation in DD-RSH-CAM gained 0.01 eV at 0 and 0.02 eV at −2."]}, "run_times": ["HSE06 single point, with a search for lower states, in our DFT code (50 atoms): 666 s on 8 vCPUs (Intel Xeon).", "HSE06 relaxation, with a search for lower states, in our DFT code, 3 runs (50 atoms): 369 to 565 s each on 8 vCPUs (AMD EPYC, Intel Xeon).", "HSE06 band edges of the host in our DFT code (10 atoms): 12 s on 16 vCPUs (AMD EPYC).", "HSE06 relaxation of the host's own cell in our DFT code (10 atoms): 47 s on 8 vCPUs (AMD EPYC).", "HSE06 band edges of the host in our DFT code (10 atoms): 24 s on 8 vCPUs (AMD EPYC).", "DD-RSH-CAM single point, with a search for lower states, in our DFT code (50 atoms): 323 s on 8 vCPUs (Intel Xeon).", "DD-RSH-CAM relaxation, with a search for lower states, in our DFT code, 3 runs (50 atoms): 202 to 385 s each on 8 vCPUs (AMD EPYC).", "DD-RSH-CAM band edges of the host in our DFT code (10 atoms): 14 s on 16 vCPUs (AMD EPYC).", "DD-RSH-CAM relaxation of the host's own cell in our DFT code (10 atoms): 58 s on 8 vCPUs (AMD EPYC).", "DD-RSH-CAM band edges of the host in our DFT code (10 atoms): 74 s on 8 vCPUs (Intel Xeon).", "HSE06 single point of a reference in our DFT code, 2 runs (2 to 12 atoms): 18 s each on 8 vCPUs (AMD EPYC).", "r²SCAN+rVV10 single point, with a search for lower states, in our DFT code, 2 runs (50 atoms): 120 to 148 s each on 8 vCPUs (Intel Xeon).", "r²SCAN+rVV10 single point of a reference in our DFT code, 2 runs (2 to 12 atoms): 3 to 6 s each on 8 vCPUs (AMD EPYC, Intel Xeon)."]}